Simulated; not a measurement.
{"material": "amorphous Si₀.₈Zr₀.₂O₂ on Ga₂AsSb", "family": "amorphous insulators on silicon, germanium and other cubic channels", "design": {"channel": "Ga2AsSb", "host": "Si", "guest": "Zr", "share": 0.2, "nitrogen": 0}, "what": "one cell of amorphous Si₀.₈Zr₀.₂O₂", "formula": "Zr7O70Si28", "method": "Quenched from the melt with the learned potential PET-MAD, which also gave the vibrations, and relaxed with its cell in r²SCAN (our DFT code). The gap with vibrations is from one snapshot, so its difference from the gap at rest is noisy. A gap is at Γ. It passes over one filled level for every 20 anions, and up to as many empty ones that are spread over fewer than ten atoms. The optical permittivity is from r²SCAN in VASP.", "check_against_measurements": {"summary": "This method failed its check, against internal photoemission from one group on 12 channels and photoemission from seven groups on silicon. Between channels, a change in the insulator's conduction edge over the channel's valence edge was 0.68 eV off (root mean square), where 0.5 was allowed and predicting no change gives 0.70. A change of insulator was 0.69 eV off for electrons, against 0.64, and 0.87 for holes, against 0.92. Without silica, both were about twice as far off as predicting no change. Against internal photoemission, the conduction edges of insulators other than silica lay 0.5 eV too low on silicon, on average, and 0.5 eV too high on germanium. Barriers for holes were 0.7 eV too high on average, and Al₂O₃'s and HfO₂'s on silicon 0.9 to 2.3 eV too high. Nine of the alloy channels weren't compared, SiGe among them. The channel's gap, which the barrier for electrons subtracts, is unchecked, as are the density, the permittivity and the bonds.", "properties": {}}, "caveats": ["By our own rule, a cell is partly crystallised if its cations' strongest Bragg peak is over half a perfect crystal's. Glassy ones have 0.15 to 0.4 of it, and some lie between.", "The hybrid's gaps of these glasses can miss those of real films by about 2 eV either way. Silica's is 9.9 eV against a measured 8.9 (Afanas'ev and Stesmans, 2000)."], "quench_ps": 13.8, "partly_crystallised": false, "density_g_cm3": 2.761, "optical_permittivity_zz": 2.493, "gap_ev": {"r2scan": 5.617, "hse06": 6.631, "dielectric_dependent_pbe0": 8.965, "dielectric_dependent_pbe0_with_vibrations": 8.904}, "cations": {"Si": {"anions_around": 4.0, "median_bond_angstrom": 1.622}, "Zr": {"anions_around": 5.286, "median_bond_angstrom": 1.996}}, "largest_force_left_ev_angstrom": 0.037, "structure_from_learned_potential": {"lattice_angstrom": [[11.586, 0.0, 0.0], [0.0, 11.586, 0.0], [0.0, 0.0, 11.586]], "sites_fractional": [["O", 0.1213, 0.9974, 0.5554], ["O", 0.7716, 0.4496, 0.6507], ["O", 0.3483, 0.437, 0.1117], ["O", 0.428, 0.0965, 0.3029], ["O", 0.1513, 0.6164, 0.0102], ["O", 0.5243, 0.631, 0.8997], ["Si", 0.8485, 0.2858, 0.9665], ["Si", 0.0349, 0.2913, 0.4793], ["Si", 0.4976, 0.0783, 0.1824], ["Si", 0.2743, 0.9991, 0.1109], ["Si", 0.3747, 0.5449, 0.6281], ["Si", 0.4488, 0.6388, 0.3989], ["Si", 0.8749, 0.107, 0.3522], ["O", 0.2005, 0.3527, 0.9633], ["O", 0.5691, 0.4661, 0.1275], ["O", 0.0169, 0.8291, 0.3693], ["Si", 0.2002, 0.1125, 0.5566], ["O", 0.7406, 0.1365, 0.3793], ["O", 0.9345, 0.6557, 0.0606], ["Si", 0.7235, 0.3385, 0.7244], ["O", 0.5769, 0.1893, 0.1562], ["O", 0.6951, 0.7666, 0.2334], ["Zr", 0.9486, 0.4769, 0.7089], ["Si", 0.4478, 0.5221, 0.1667], ["O", 0.7993, 0.1639, 0.0235], ["O", 0.6216, 0.8003, 0.7993], ["O", 0.4008, 0.0542, 0.0814], ["O", 0.7862, 0.8036, 0.4357], ["O", 0.106, 0.3796, 0.3937], ["O", 0.7301, 0.9804, 0.8569], ["Zr", 0.6797, 0.0961, 0.5369], ["Si", 0.3207, 0.4201, 0.9753], ["O", 0.1384, 0.1723, 0.8364], ["Si", 0.4421, 0.0927, 0.6728], ["O", 0.889, 0.8054, 0.8847], ["O", 0.1249, 0.7281, 0.1852], ["O", 0.4034, 0.4244, 0.6924], ["O", 0.4568, 0.2103, 0.7429], ["Si", 0.469, 0.3406, 0.7833], ["O", 0.2725, 0.9377, 0.3852], ["O", 0.7642, 0.9429, 0.1044], ["O", 0.3033, 0.0828, 0.6492], ["O", 0.5511, 0.7372, 0.3995], ["Si", 0.3939, 0.6504, 0.8537], ["O", 0.4109, 0.6488, 0.1218], ["O", 0.5119, 0.0998, 0.5512], ["O", 0.0236, 0.593, 0.6106], ["Si", 0.6352, 0.9334, 0.7597], ["O", 0.507, 0.9943, 0.7528], ["O", 0.1199, 0.6065, 0.4024], ["Si", 0.0953, 0.8734, 0.6161], ["O", 0.9202, 0.507, 0.3623], ["O", 0.7146, 0.5953, 0.408], ["Zr", 0.2758, 0.7287, 0.0612], ["O", 0.9642, 0.2057, 0.3929], ["O", 0.0667, 0.5116, 0.1983], ["O", 0.422, 0.3456, 0.9138], ["O", 0.1668, 0.766, 0.5484], ["O", 0.113, 0.2223, 0.5744], ["O", 0.5959, 0.8121, 0.029], ["Si", 0.1387, 0.6259, 0.5423], ["O", 0.7372, 0.6574, 0.9494], ["O", 0.918, 0.5808, 0.8407], ["O", 0.6045, 0.3722, 0.7853], ["O", 0.2412, 0.5442, 0.5867], ["O", 0.8172, 0.3131, 0.8288], ["Si", 0.2957, 0.0646, 0.3346], ["Si", 0.1002, 0.298, 0.8847], ["Si", 0.6214, 0.7272, 0.9202], ["Zr", 0.6668, 0.3364, 0.1675], ["O", 0.2202, 0.0775, 0.215], ["O", 0.3385, 0.7662, 0.9069], ["Si", 0.8642, 0.9423, 0.8715], ["Zr", 0.7904, 0.4515, 0.45], ["O", 0.1935, 0.9814, 0.0002], ["Si", 0.0549, 0.4973, 0.3364], ["O", 0.8888, 0.0002, 0.4417], ["Si", 0.8503, 0.05, 0.0891], ["O", 0.9606, 0.8428, 0.5873], ["O", 0.4579, 0.5674, 0.5201], ["O", 0.4595, 0.5336, 0.3053], ["Si", 0.6886, 0.7264, 0.3693], ["O", 0.3275, 0.7011, 0.3768], ["O", 0.2552, 0.1515, 0.4345], ["Si", 0.0603, 0.6238, 0.1133], ["O", 0.8996, 0.0841, 0.2151], ["O", 0.2895, 0.8697, 0.167], ["O", 0.9395, 0.3675, 0.5484], ["O", 0.0674, 0.3819, 0.7792], ["O", 0.9373, 0.9966, 0.9893], ["O", 0.6957, 0.9571, 0.6357], ["Zr", 0.1894, 0.797, 0.3381], ["O", 0.9449, 0.0039, 0.7791], ["O", 0.3897, 0.6522, 0.7155], ["O", 0.3234, 0.5401, 0.9033], ["Si", 0.6537, 0.8663, 0.1441], ["Si", 0.8743, 0.6733, 0.9339], ["Si", 0.9132, 0.862, 0.455], ["O", 0.1404, 0.8839, 0.7467], ["O", 0.9876, 0.2806, 0.9685], ["O", 0.7899, 0.3764, 0.0526], ["O", 0.5682, 0.9585, 0.2025], ["O", 0.7173, 0.3625, 0.3275], ["O", 0.7153, 0.2304, 0.6355], ["Zr", 0.1012, 0.0101, 0.8577]]}, "structure_after_r2scan": {"lattice_angstrom": [[11.566, -0.139, -0.47], [-0.139, 11.707, 0.461], [-0.47, 0.461, 11.342]], "sites_fractional": [["O", 0.1285, 0.9833, 0.5461], ["O", 0.7642, 0.4527, 0.6379], ["O", 0.3654, 0.439, 0.1266], ["O", 0.4292, 0.094, 0.3006], ["O", 0.1587, 0.6253, 0.0038], ["O", 0.5245, 0.637, 0.9049], ["Si", 0.8514, 0.2841, 0.9682], ["Si", 0.025, 0.288, 0.4891], ["Si", 0.4916, 0.0848, 0.1764], ["Si", 0.2711, 0.9993, 0.1043], ["Si", 0.3679, 0.5381, 0.6356], ["Si", 0.4523, 0.6353, 0.4081], ["Si", 0.8635, 0.1096, 0.3489], ["O", 0.2128, 0.3456, 0.9863], ["O", 0.5807, 0.4899, 0.1345], ["O", 0.0202, 0.8236, 0.3574], ["Si", 0.1991, 0.1025, 0.5482], ["O", 0.7285, 0.1183, 0.3768], ["O", 0.9412, 0.6396, 0.0582], ["Si", 0.718, 0.3419, 0.7188], ["O", 0.5733, 0.1963, 0.1524], ["O", 0.6676, 0.7632, 0.2274], ["Zr", 0.9404, 0.48, 0.7195], ["Si", 0.4588, 0.536, 0.1727], ["O", 0.7923, 0.158, 0.9935], ["O", 0.6214, 0.8074, 0.786], ["O", 0.3873, 0.0721, 0.0709], ["O", 0.7904, 0.8039, 0.4221], ["O", 0.1045, 0.3742, 0.4072], ["O", 0.7549, 0.9773, 0.842], ["Zr", 0.6462, 0.1214, 0.5238], ["Si", 0.3323, 0.4174, 0.9889], ["O", 0.1436, 0.1811, 0.856], ["Si", 0.4359, 0.1022, 0.6916], ["O", 0.9098, 0.8078, 0.8858], ["O", 0.1318, 0.729, 0.176], ["O", 0.3954, 0.4178, 0.7098], ["O", 0.44, 0.2046, 0.7766], ["Si", 0.4692, 0.3344, 0.8044], ["O", 0.2777, 0.9324, 0.3894], ["O", 0.7513, 0.9521, 0.119], ["O", 0.2918, 0.0765, 0.6696], ["O", 0.559, 0.7294, 0.4177], ["Si", 0.3904, 0.649, 0.8534], ["O", 0.409, 0.6586, 0.1186], ["O", 0.4818, 0.1314, 0.5622], ["O", 0.0149, 0.5893, 0.6067], ["Si", 0.6428, 0.9422, 0.7538], ["O", 0.5178, 0.0043, 0.7639], ["O", 0.1096, 0.6025, 0.4], ["Si", 0.1042, 0.8557, 0.6106], ["O", 0.9168, 0.4869, 0.3394], ["O", 0.7246, 0.5924, 0.3998], ["Zr", 0.2755, 0.7478, 0.0496], ["O", 0.9385, 0.2159, 0.4009], ["O", 0.0866, 0.5062, 0.1989], ["O", 0.438, 0.3484, 0.9384], ["O", 0.1708, 0.7537, 0.5468], ["O", 0.1114, 0.2019, 0.5739], ["O", 0.5899, 0.828, 0.0112], ["Si", 0.1308, 0.6171, 0.5425], ["O", 0.74, 0.676, 0.9549], ["O", 0.9007, 0.5878, 0.8344], ["O", 0.6056, 0.3596, 0.7884], ["O", 0.2319, 0.5315, 0.5918], ["O", 0.8254, 0.328, 0.8243], ["Si", 0.2961, 0.0596, 0.3311], ["Si", 0.1041, 0.2978, 0.9053], ["Si", 0.6198, 0.7377, 0.9164], ["Zr", 0.6619, 0.3453, 0.1636], ["O", 0.2153, 0.0711, 0.2031], ["O", 0.3382, 0.7646, 0.8923], ["Si", 0.8902, 0.9442, 0.8818], ["Zr", 0.7943, 0.4453, 0.4441], ["O", 0.2009, 0.9608, 0.983], ["Si", 0.0545, 0.4898, 0.3341], ["O", 0.9093, 0.9951, 0.419], ["Si", 0.8405, 0.0531, 0.0862], ["O", 0.9676, 0.8312, 0.5781], ["O", 0.4528, 0.5548, 0.5314], ["O", 0.4725, 0.5413, 0.3142], ["Si", 0.687, 0.7231, 0.3681], ["O", 0.3295, 0.6952, 0.3776], ["O", 0.2561, 0.1433, 0.4272], ["Si", 0.0734, 0.6205, 0.1084], ["O", 0.8831, 0.111, 0.2081], ["O", 0.2967, 0.8733, 0.1719], ["O", 0.9415, 0.3624, 0.5609], ["O", 0.0677, 0.3931, 0.7989], ["O", 0.931, 0.9896, 0.0126], ["O", 0.6769, 0.9793, 0.6195], ["Zr", 0.1926, 0.7939, 0.3339], ["O", 0.9777, 0.0095, 0.7946], ["O", 0.385, 0.6483, 0.7116], ["O", 0.3238, 0.5344, 0.9036], ["Si", 0.6378, 0.8738, 0.1374], ["Si", 0.8749, 0.6767, 0.93], ["Si", 0.9207, 0.8581, 0.4384], ["O", 0.1499, 0.8653, 0.745], ["O", 0.9914, 0.2788, 0.9848], ["O", 0.7909, 0.3625, 0.0551], ["O", 0.552, 0.9604, 0.1893], ["O", 0.7026, 0.3501, 0.3356], ["O", 0.7049, 0.2388, 0.6312], ["Zr", 0.1464, 0.019, 0.8185]]}, "run_times": ["r²SCAN and HSE06 on the channel's crystal in our DFT code (8 atoms): 91 s on 16 vCPUs (AMD EPYC).", "melt, quench and vibrations of the glass with PET-MAD, 6 runs (105 atoms): 2,096 to 2,919 s each on 4 vCPUs (AMD EPYC).", "r²SCAN relaxation of the glass in our DFT code, 6 runs (105 atoms): 147 to 298 s each on 16 vCPUs (AMD EPYC, Intel Xeon).", "levels of the glass in our DFT code, once with HSE06 and twice with dielectric-dependent PBE0, 6 runs (105 atoms): 172 to 448 s each on 16 vCPUs (AMD EPYC, Intel Xeon).", "melt and quench of the insulator on the channel with PET-MAD, 10 runs (250 atoms): 968 to 1,474 s each on 16 vCPUs (AMD EPYC).", "r²SCAN relaxation of the stack in our DFT code, 10 runs (250 atoms): 238 to 659 s each on 16 vCPUs (AMD EPYC, Intel Xeon)."]}